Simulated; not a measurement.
{"formula": "TlBiS2", "space_group": "R-3m", "property": "band gap", "method": {"name": "HSE06, without phonons or spin–orbit coupling, but for the values that name the coupling", "program": "dft", "known_error": "In our tests on 56 compounds of Tl, Pb or Bi, HSE06 without spin–orbit coupling missed the measured gap by 0.5 eV on average, and was usually too wide."}, "notes": ["The change that spin–orbit coupling makes to the gap is from HSE06 made self-consistent with it.", "The gap with the coupling is the one to compare with measurement.", "In our tests on 16 gaps under 4 eV, HSE06 with the coupling was 0.2 eV narrower than measured on average, and it can be 1 eV narrower in an ionic crystal.", "The remaining notes are on the crystal's structure and ground state.", "The ground state's two gaps alone don't show whether spin–orbit coupling has inverted the bands."], "caution": "Some of these results are doubtful; see the notes after them.", "structure": {"cell": {"a": 4.095, "c": 22.098}, "sites": [["Tl", "3a", 0, 0, 0], ["Bi", "3b", 0, 0, 0.5], ["S", "6c", 0, 0, 0.2376]], "relaxed_in": "r²SCAN+rVV10", "starting_structure": "a measured one from the Crystallography Open Database"}, "values": {"band_gap_eV": 0.83, "gap_type": "direct", "valence_top_at": "Γ", "conduction_bottom_at": "Γ", "least_direct_gap_eV": 0.83, "band_gap_with_spin_orbit_eV": 0.26, "least_direct_gap_with_spin_orbit_eV": 0.26}, "measured": ["Measured: band gap 0.4 eV."], "ground_state": {"method": "r²SCAN+rVV10", "program": "dft", "energy_above_hull_meV_per_atom": 0, "band_gap_eV": 0.6, "band_gap_with_spin_orbit_eV": 0.08, "magnetic_order": "none"}, "notes_on_the_results": {"notes": ["In so narrow a gap the coupling may have inverted the bands, which this calculation doesn't check."]}, "run_times": {"this_property": ["HSE06 single point with band energies (4 atoms, 196 k-points, bands at 1 k-point): 15 s on 16 vCPUs (Intel Xeon).", "HSE06+SOC single point (4 atoms, 196 k-points): 32 s on 16 vCPUs (AMD EPYC).", "HSE06+SOC single point with band energies, 2 runs (4 atoms, 196 k-points, bands at 3 k-points): 71 s to 1.8 min each on 16 vCPUs.", "Together these used 60 vCPU-minutes."]}}